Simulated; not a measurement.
{"formula": "Ti2MoCo", "space_group": "P4/mmm", "property": "plasma frequency and Fermi velocity", "method": {"name": "r²SCAN", "program": "The DFT code and BoltzTraP2 26.3.1", "known_error": "In our tests on 28 metals, its plasma frequencies missed the measured ones by 13% in the median and were mostly too high, most of all in the magnets Fe and FeSn, at 1.7 and 2.6 times the measured."}, "notes": ["BoltzTraP2 interpolated the bands from 4096 irreducible k-points. The sums over the Fermi surface are at 300 K, without spin–orbit coupling. The plasma frequency is Drude's, unscreened. All electrons are taken to have one mean free path λ, which isn't calculated. Correlations that make electrons heavier are left out.", "These are the figures of the magnetic order that is given, and can change much with that order.", "The remaining notes are on the crystal's structure and ground state.", "r²SCAN puts the magnetic metals Cr, Fe and Co too low in energy beside many of their compounds, so one that has been made can seem unstable, most of all where that element is among its competing phases.", "r²SCAN can give a metal moments that are too large, or that the real one lacks, and can choose the wrong order."], "caution": "The crystal's structure or ground state is in some doubt; see the notes after the results.", "structure": {"cell": {"a": 3.077, "c": 6.135}, "sites": [["Ti", "2g", 0, 0, 0.2578], ["Mo", "1c", 0.5, 0.5, 0], ["Co", "1d", 0.5, 0.5, 0.5]], "relaxed_in": "r²SCAN", "starting_structure": "a calculated one from the Open Quantum Materials Database"}, "values": {"plasma_frequency_eV": 4.34, "rms_fermi_velocity_1e5_m_per_s": 3.67, "resistivity_times_mean_free_path_1e-16_ohm_m2": 10.4, "lowest_plasma_frequency_eV": 2.71, "highest_plasma_frequency_eV": 4.95, "resistivity_times_mean_free_path_along_best_axis_1e-16_ohm_m2": 7.83, "resistivity_times_mean_free_path_along_worst_axis_1e-16_ohm_m2": 29.3}, "ground_state": {"method": "r²SCAN", "program": "dft", "energy_above_hull_meV_per_atom": 46, "magnetic_order": "antiferromagnetic", "kind_of_order_is_decided_in_this_method": false}, "notes_on_the_results": {"notes": ["The plasma frequency is 4.95 eV in the ab plane and 2.71 along c, with a root mean square of 4.34. On their own k-mesh, these sums have 0.77 states per eV and atom at the Fermi level.", "The resistivity times λ is 7.83 × 10⁻¹⁶ Ω m² in the ab plane and 29.3 along c, with a harmonic mean of 10.4.", "The remaining notes are on the crystal's structure and ground state.", "The magnetic order is undecided, since the lowest states are too close to rank with confidence."]}, "run_times": {"this_property": ["r²SCAN single point with band energies, 24 runs (16 atoms, 900 k-points, spin-polarised): from 46 s (bands at 55 k-points) to 1.8 min (bands at 320 k-points) on 16 vCPUs, summing to 32 min.", "BoltzTraP2, band interpolation and Boltzmann transport, 5 runs (16 atoms, 32 bands): from 8 s (55 irreducible k-points) to 33 s (1,518 irreducible k-points) on 4 vCPUs (AMD EPYC), summing to 71 s.", "BoltzTraP2, band interpolation and Boltzmann transport (16 atoms, 32 bands, 4,096 irreducible k-points): 2.4 min on 32 vCPUs (AMD EPYC).", "Together these used 9.9 vCPU-hours."]}}